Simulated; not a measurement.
{"formula": "Ti2ZnIn", "space_group": "P4/mmm", "property": "relaxed structure and formation energy", "method": {"name": "r²SCAN", "program": "dft", "known_error": "On alloys and other crystals with few anions or none in our tests, it missed measured formation enthalpies by 0.05 eV per atom and volumes by 1.5% on average. Its competing phases and elements may have used any of our builds. Put on one zero, their energies agreed within 0.13 meV per atom in nine of ten, but about one magnetic run in fifty ended in another state."}, "notes": ["A learned potential took the relaxation's first steps, and DFT finished it. No distortion of lower symmetry was looked for, except any that an order of spins or orbitals brings, so the crystal may be unstable against one.", "The hull is built from a list of measured and predicted phases of these elements, in the same method. Most of those were relaxed by a learned potential and then loosely by DFT, which in a few left the potential's cell as it was.", "In our tests the cohesive energies of 22 transition metals missed by 0.4 eV per atom on average, and a compound carries its elements' errors in proportion.", "The states at the Fermi level are averaged over about 0.1 eV.", "The formation energy is relative to ω-Ti (lower in r²SCAN than its usual form), hcp Zn and tetragonal In.", "r²SCAN can give a metal moments that are too large, or that the real one lacks, and can choose the wrong order."], "structure": {"cell": {"a": 2.893, "c": 8.279}, "sites": [["Ti", "2g", 0, 0, 0.2267], ["Zn", "1c", 0.5, 0.5, 0], ["In", "1d", 0.5, 0.5, 0.5]], "relaxed_in": "r²SCAN", "before_relaxation": {"source": "a calculated one from the Alexandria database", "space_group": "P4/mmm", "cell": {"a": 2.908, "c": 8.22}, "sites": [["Ti", "2g", 0, 0, 0.2266], ["Zn", "1c", 0.5, 0.5, 0], ["In", "1d", 0.5, 0.5, 0.5]]}}, "values": {"formation_energy_eV_per_atom": -0.264, "energy_above_hull_meV_per_atom": 20, "cohesive_energy_eV_per_atom": 3.57, "band_gap_eV": 0.0, "states_at_fermi_level_per_eV_per_atom": 0.34, "unenhanced_sommerfeld_coefficient_mJ_per_K2_per_mol_of_atoms": 0.81, "density_g_per_cm3": 6.61, "volume_Å3_per_atom": 17.32, "magnetic_order": "antiferromagnetic", "kind_of_order_is_decided_in_this_method": true, "net_moment_μB_per_formula_unit": 0.0, "dimensions_of_bonding": 3, "is_polar": false, "nearest_neighbours_Å": {"Ti–Zn": 2.78, "In–In": 2.89}, "neighbours": {"Ti": "4 Zn at 2.78 Å, 4 Ti at 2.89 Å and 4 In at 3.05 Å [cuboctahedron]", "Zn": "8 Ti at 2.78 Å and 4 Zn at 2.89 Å [cuboctahedron]", "In": "4 In at 2.89 Å and 8 Ti at 3.05 Å [cuboctahedron]"}, "lowest_mixture_of_other_formulas": [{"formula": "Ti4Zn3In", "space_group": "P4/mmm", "share_of_atoms": 0.667, "formation_energy_eV_per_atom": -0.273, "structure_is_from": "Alexandria"}, {"formula": "TiIn", "space_group": "P4/mmm", "share_of_atoms": 0.333, "formation_energy_eV_per_atom": -0.263, "structure_is_from": "the Materials Project"}], "energy_above_that_mixture_meV_per_atom": 6}, "notes_on_the_results": {"notes": ["The crystal lies 20 meV per atom above another structure of this formula, one from Alexandria in space group P4/mmm too but with its atoms arranged differently. That structure has a formation energy of −0.283 eV per atom and 17.4 Å³ per atom, and is listed with 4 atoms in its primitive cell. On its own mesh of k-points, that structure's gap is zero in r²SCAN."]}, "run_times": {"relaxation_and_ground_state": ["The learned potential PET-MAD, first guess at the structure, which DFT may not use (4 atoms): 15 s on 4 vCPUs (AMD EPYC).", "r²SCAN single point, 16 runs: from 6 s (4 atoms, 432 k-points, light settings) to 17 s (8 atoms, 288 k-points, spin-polarised, light settings) on 4 vCPUs (Intel Xeon), summing to 3.3 min.", "r²SCAN single point (8 atoms, 1,536 k-points, spin-polarised): 15 s on 16 vCPUs (Intel Xeon).", "r²SCAN relaxation, 2 runs (4 atoms, 588 k-points, spin-polarised, 5 steps): 24 to 26 s each on 4 vCPUs (Intel Xeon).", "r²SCAN relaxation, 3 runs (spin-polarised): from 17 s (4 atoms, 3,072 k-points, 6 steps) to 36 s (8 atoms, 1,536 k-points, 4 steps) on 16 vCPUs (Intel Xeon), summing to 82 s.", "r²SCAN single point with band energies (4 atoms, 3,072 k-points, bands at 288 k-points, spin-polarised): 14 s on 16 vCPUs (Intel Xeon).", "Together these used 47 vCPU-minutes."]}}